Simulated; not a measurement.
{"title": "HF breaking the Si–Si back bond of (*Ge)(*Si)(*SiF)SiF, on Si(100)-(2×1), with one F on each dimer atom", "sort": "cleavage of a back bond", "process": "chemical etching, by neutral molecules or atoms in a vacuum, with no ions, light or solvent", "equation": "(*Ge)(*Si)(*SiF)SiF + HF(g) → (*Ge)(*SiF)SiF₂ + *SiH", "notation": "A star marks an atom that is bound to the rest of the solid, a dot a dangling bond, and (g) one molecule or atom in the gas.", "surface": "Si(100)-(2×1), with one F on each dimer atom. Ge took the place of one of the Si atoms that bind the reacting atom to the solid.", "molecules": ["HF, hydrogen fluoride"], "series": [{"series": "A molecule breaks one of a surface atom's bonds (the proton's relay: none; the surface: Si(100)-(2×1), with one F on each dimer atom; the site: 1; the bond: to *Si (a back bond); the atom's end groups: F; the atom's bonds to the solid: 3; the atom's replaced neighbours: 1 Ge)", "what_changes": "the etchant", "here": "HF"}, {"series": "A molecule breaks one of a surface atom's bonds (the etchant: HF; the proton's relay: none; the surface: Si(100)-(2×1), with one F on each dimer atom; the site: 1; the atom's end groups: F; the atom's bonds to the solid: 3; the atom's replaced neighbours: 1 Ge; the kind of bond: one to the solid)", "what_changes": "the bond", "here": "to *Si (a back bond)"}, {"series": "A molecule breaks one of a surface atom's bonds (the etchant: HF; the proton's relay: none; the surface: Si(100)-(2×1), with one F on each dimer atom; the site: 1; the atom's end groups: F; the atom's bonds to the solid: 3; the kind of bond: one to the solid)", "what_changes": "the atom's replaced neighbours, and where an atom has unlike bonds the one that breaks", "here": "1 Ge, bond to *Si (a back bond)"}, {"series": "A molecule breaks one of a surface atom's bonds (the etchant: HF; the proton's relay: none; the surface: Si(100)-(2×1), with one F on each dimer atom; the site: 1; the atom's end groups at first: F; the atom's replaced neighbours: 1 Ge; the kind of bond: one to the solid; the earlier steps' gas: F₂)", "what_changes": "the number of earlier steps on that atom, and where an atom has unlike bonds the one that breaks", "here": "0, (*Ge)(*Si)(*SiF)SiF, bond to *Si (a back bond)"}, {"series": "A molecule breaks one of a surface atom's bonds (the etchant: HX; the proton's relay: none; the surface: Si(100)-(2×1), with one X on each dimer atom; the site: 1; the bond: to *Si (a back bond); the atom's end groups: X; the atom's bonds to the solid: 3; the atom's replaced neighbours: 1 Ge)", "what_changes": "the halogen X", "here": "F"}], "method": {"slab": "The slab was cut from the bulk crystal, with 7 atomic layers and an H-capped back. The lowest 2 layers and their H are held. For this record DFT relaxed all but the 32 held atoms of the slab's 80 (GeSi₅₅H₁₆F₈), in a periodic cell of 10.87 by 10.87 Å at 90° (1.18 nm²) that is 25 Å high. The cell's sides and the held atoms' places were set beforehand, with our DFT code, another plane-wave PAW code.", "dft": "Plane-wave PAW DFT in VASP 6.6.1, with a cutoff of 500 eV, a 2×2 mesh of k-points shifted from Γ by 0.5 and 0.5 of a step, Gaussian smearing of 0.01 eV and a dipole correction. Each gas is one molecule in a box, at the same cutoff. The PAW datasets are VASP's F_GW_new, Ge_GW, H_GW and Si, whose projectors are applied in real space on slabs. Structures were converged on r²SCAN+rVV10's own forces, to 0.03 eV/Å unless a doubt says otherwise, by our optimiser, in which a learned potential only chooses the next point. Each energy is then a single point from a fresh start, with its total moment held at a whole number. Where a closed shell on a slab had orbitals that polarise easily, or a narrow gap, a start with opposed moments was tried too, and a triplet if that won, if the gap was narrow or, in r²SCAN+rVV10, if one atom had filled and empty levels close together. A molecule with a small gap was tried at other total moments. Other methods began from r²SCAN+rVV10's moments, and on a slab kept an open shell's total. The lowest state is given, and that search can miss a lower one. The values in HSE06-D3(BJ), rev-vdW-DF2 and RPBE are such single points on r²SCAN+rVV10's structures, and not those methods' own minima or saddles. RPBE has no dispersion term, so can put a state that dispersion binds, as it does a large adsorbed molecule, far too high. Short launches in RPBE start each run, seed its spins, and print the charges of r²SCAN+rVV10's orbitals, which they then hold still. Their energies and forces, of which VASP can warn, aren't used. HSE06's exact exchange is on VASP's coarser grid (PRECFOCK = Fast), which by an estimate puts about 1% of such cases off by 0.02 to 0.05 eV, or over 10% of a small value.", "search": "Paths were searched with the potential PET-MAD (PET-MAD-S 1.6, learned from r²SCAN without spin), with D3(BJ) added. From 1 choice of reacting atoms it relaxed 98 poses with the bonds half made, tried to climb from 4 of them to saddles, and drove the bonds from 10 other starts, and found 14 paths, repeats included. 4 of the lowest paths were then tried in DFT. The record gives one that runs downhill from the gas if there is one, and otherwise the lowest, preferring those without side reactions. Each saddle has a negative curvature in DFT, and was followed down on both sides. A lower path, or another reaction altogether, may exist. Any barrier between the gas and the path's start wasn't searched for in DFT. Beside those counts, a second search from 23 new starts, with another learned potential, offered DFT two further paths. The path that is given came from it. The lowest product was also sought by a second search, from new starts.", "clusters": "A value “on a cluster” is the slab's in HSE06-D3(BJ), plus the named method's less HSE06-D3(BJ)'s on H16F2GeSi8, which is cut from each structure around the reacting atoms, with H on its 15 cut bonds. A gas is its own cluster. Those runs are PySCF's, all-electron and scalar-relativistic (X2C), with density fitting and no counterpoise correction. The functionals are in x2c-TZVPPall with added diffuse functions, and the VV10 and rVV10 terms are evaluated on densities that were converged without them. Whatever the cluster leaves out, such as most of a molecule's binding by dispersion, stays the hybrid's. As a test of the cut, the change from r²SCAN+rVV10 to HSE06-D3(BJ) in the barrier differs by 0.01 eV between cluster and slab, or 1% of that value. In six steps of deposition, ωB97M-V's values on a cluster lay a mean 0.07 eV (6%) from its values on the whole slab in our DFT code, mostly binding more, and 0.19 eV (25%) for one adsorption.", "zero_point_terms": "They are harmonic, from the vibrations of 10 atoms at and around the reacting bonds, with all the others held. DFT's are from central differences of 0.03 Å, which soften the turning of an X–H, so that a free H₂'s or HF's reads up to about 200i cm⁻¹. "}, "known_errors": ["Where 17 saddles from the same search were set against experiments, mostly for small molecules on silicon and metals, r²SCAN+rVV10's energy from the gas was off by 0.38 eV on average (70% of their mean size), and too low in 16. Against seven measured activation energies of eliminations from silanes, halodisilanes and germanes in the gas, r²SCAN+rVV10 with zero-point terms was off by 0.18 eV on average (8%), and missed our mark on the changes between like reactions (0.28 eV off, or about 100% of their mean size). On those molecules ωB97M-V (7%) and CCSD(T) (5%) met our marks. The highest step of one atom's removal didn't predict the measured activation energies of eight whole etches of Si and SiO₂, and missed our mark. Three of those, all by halogens or their atoms, had a stage for which no path to a stable product was found, and the other five were off by 0.8 eV on average (about 80%). These checks, and any counts of repeated searches, are from calculations in our DFT code, another code. The quickest 26 of 28 steps that were searched afresh in both codes had the same sort of outcome, though in one a search found only a part of the path. Their r²SCAN+rVV10 barriers and other energies differed by a mean 0.018 eV (under 2%), and by at most 0.05 eV but for two reaction energies (0.13 and 0.28 eV), whose searches probably found different products. The other 2 weren't compared.", "In a random 44 steps with a whole barrier, a harder search from another seed moved that by a mean 0.04 eV (3%), and lowered no highest saddle by over 0.05 eV, but in two it found only a barrier 0.3 or 0.5 eV (5 or 48%) higher. Of eight with a partial or stray path, it lowered one by 1.05 eV (75% of those barriers' mean). Of 11 with no barrier, it gave a saddle in one. ", "Energies are electronic ones, extrapolated to no smearing, with no zero-point, thermal or entropy terms and no spin–orbit coupling. They hold for this slab and coverage, and the slab's size wasn't varied for this case."], "reacting_bonds": {"mechanism_searched": "The reacting Si atom gains F, and the Si atom from which it parts gains H.", "site_and_mechanism": "directly", "bonds_to_form": ["Si49–F81", "Si41–H82"], "bonds_to_break": ["F81–H82", "Si49–Si41"]}, "outcome": "One saddle was found on the path.", "values": [{"quantity": "barrier", "definition": "The energy of the saddle less that of the path's start.", "eV": {"r²SCAN+rVV10": 1.55, "HSE06-D3(BJ)": 1.66, "rev-vdW-DF2": 1.48, "RPBE": 1.53, "ωB97M-V on a cluster": 1.71}, "agreement": "The slab's 3 methods with dispersion span 0.18 eV, or 12% of r²SCAN+rVV10's value.", "zero_point_term_to_add_eV": {"r²SCAN+rVV10": -0.09}}, {"quantity": "saddle's energy from the gas", "definition": "The energy of the saddle less that of the reactants apart. It's negative where the saddle lies below the gas's level.", "eV": {"r²SCAN+rVV10": 1.12, "HSE06-D3(BJ)": 1.34, "rev-vdW-DF2": 1.12, "RPBE": 1.53, "ωB97M-V on a cluster": 1.35}, "agreement": "The slab's 3 methods with dispersion agree on the sign, and span 0.22 eV, or 20% of r²SCAN+rVV10's value. RPBE, without dispersion, has the same sign as r²SCAN+rVV10.", "zero_point_term_to_add_eV": {"r²SCAN+rVV10": -0.04}}, {"quantity": "reverse barrier", "definition": "The energy of the saddle less that of the path's end.", "eV": {"r²SCAN+rVV10": 1.96, "HSE06-D3(BJ)": 1.93, "rev-vdW-DF2": 1.83, "RPBE": 1.84, "ωB97M-V on a cluster": 2.15}, "agreement": "The slab's 3 methods with dispersion span 0.13 eV, or 7% of r²SCAN+rVV10's value.", "zero_point_term_to_add_eV": {"r²SCAN+rVV10": -0.06}}, {"quantity": "adsorption energy", "definition": "The energy of the path's start less that of the reactants apart. It's negative where the gas binds, before it reacts. Only places near the reacting sites were searched.", "eV": {"r²SCAN+rVV10": -0.43, "HSE06-D3(BJ)": -0.32, "rev-vdW-DF2": -0.36, "RPBE": -0.01, "ωB97M-V on a cluster": -0.36}, "agreement": "The slab's 3 methods with dispersion agree on the sign, and span 0.11 eV, or 26% of r²SCAN+rVV10's value.", "zero_point_term_to_add_eV": {"r²SCAN+rVV10": 0.05}}, {"quantity": "reaction energy", "definition": "The energy of the path's end less that of the reactants apart. It's negative where the step releases energy. The product is the minimum in which this path ends, and may not be the lowest.", "eV": {"r²SCAN+rVV10": -0.85, "HSE06-D3(BJ)": -0.59, "rev-vdW-DF2": -0.7, "RPBE": -0.31, "ωB97M-V on a cluster": -0.8}, "agreement": "The slab's 3 methods with dispersion agree on the sign, and span 0.26 eV, or 31% of r²SCAN+rVV10's value. RPBE, without dispersion, has the same sign as r²SCAN+rVV10.", "zero_point_term_to_add_eV": {"r²SCAN+rVV10": 0.02}}], "rate_constants": {"about": "log₁₀ of rates in s⁻¹ over one saddle at one site, by harmonic transition-state theory. Each takes its method's energies, and r²SCAN+rVV10's quantum vibrations of the atoms that the zero-point terms cover, with those under 50 cm⁻¹ raised to that. The spread is that of the methods with dispersion. It isn't the whole error, since tunnelling, other paths, anharmonic motion and the other atoms' entropy are left out. None is given where a barrier is too low for the theory, or from a molecule that the method binds by under 3kT. They haven't been checked against measurements, and aren't rates of growth or etching.", "tables": [{"of": "From the gas over the saddle. It's for a free site and an ideal gas at 1 Torr, and holds while adsorbed molecules mostly desorb again. None is given where they would mostly fill the site.", "rates": [{"celsius": 25, "log10_per_second": {"r²SCAN+rVV10": -15.0, "HSE06-D3(BJ)": -18.8, "rev-vdW-DF2": -15.1, "RPBE": -22.0, "ωB97M-V on a cluster": -19.0}, "spread_in_decades": 4.0}, {"celsius": 250, "log10_per_second": {"r²SCAN+rVV10": -7.3, "HSE06-D3(BJ)": -9.4, "rev-vdW-DF2": -7.3, "RPBE": -11.3, "ωB97M-V on a cluster": -9.6}, "spread_in_decades": 2.3}, {"celsius": 600, "log10_per_second": {"r²SCAN+rVV10": -3.1, "HSE06-D3(BJ)": -4.3, "rev-vdW-DF2": -3.1, "RPBE": -5.4, "ωB97M-V on a cluster": -4.4}, "spread_in_decades": 1.3}]}, {"of": "From the path's start over the saddle. The molecule can desorb instead, so this doesn't rank gases by how readily they react.", "rates": [{"celsius": 25, "log10_per_second": {"r²SCAN+rVV10": -12.4, "HSE06-D3(BJ)": -14.3, "rev-vdW-DF2": -11.3, "RPBE": null, "ωB97M-V on a cluster": -15.1}, "spread_in_decades": 3.8}, {"celsius": 250, "log10_per_second": {"r²SCAN+rVV10": -1.9, "HSE06-D3(BJ)": -3.0, "rev-vdW-DF2": -1.2, "RPBE": null, "ωB97M-V on a cluster": -3.4}, "spread_in_decades": 2.2}, {"celsius": 600, "log10_per_second": {"r²SCAN+rVV10": 3.7, "HSE06-D3(BJ)": 3.0, "rev-vdW-DF2": 4.1, "RPBE": null, "ωB97M-V on a cluster": 2.8}, "spread_in_decades": 1.3}]}, {"of": "Backwards from the path's end over the saddle.", "rates": [{"celsius": 25, "log10_per_second": {"r²SCAN+rVV10": -19.4, "HSE06-D3(BJ)": -18.8, "rev-vdW-DF2": -17.1, "RPBE": -17.3, "ωB97M-V on a cluster": -22.7}, "spread_in_decades": 5.6}, {"celsius": 250, "log10_per_second": {"r²SCAN+rVV10": -5.4, "HSE06-D3(BJ)": -5.1, "rev-vdW-DF2": -4.1, "RPBE": -4.2, "ωB97M-V on a cluster": -7.3}, "spread_in_decades": 3.2}, {"celsius": 600, "log10_per_second": {"r²SCAN+rVV10": 2.0, "HSE06-D3(BJ)": 2.2, "rev-vdW-DF2": 2.8, "RPBE": 2.8, "ωB97M-V on a cluster": 0.9}, "spread_in_decades": 1.9}]}]}, "notes": ["A separate search over sites and conformers found no product of this equation alone that lies more than 0.05 eV below this path's."], "states": {"about": "All of these are r²SCAN+rVV10's, unless a key names another method. An atom's number is its place in the cell, and a bonded neighbour is any atom within about 1.3 times the sum of the covalent radii, which at a saddle can be a mere contact. Energies count from the surface before the step, with any arriving gas far away. An imaginary wavenumber is from DFT's curvature along a direction that the optimiser's model gave, so its size is roughly a lower limit. Stiff vibrations are the harmonic ones above 1300 cm⁻¹, of the atoms around the reacting bonds alone. A slab's gap and edges are those of the whole thin slab at its k-points, surface states and underside included, so they aren't the material's own. Those points omit Γ, so they can overstate even the slab's gap, and serve only to compare states. Where a molecule has no bound empty level, its LUMO is a state of its box. The dipole is the whole cell's, and is positive where its positive end is on top. Bader's charges are left out where their basins were doubtful, and on a slab with covalent bonds between like atoms, where their signs can mislead. Hirshfeld's are on another scale, and are usually several times smaller. ", "in_order": [{"state": "the surface before the step", "is": "a minimum", "lengths_Å": {"Si49–Si41": 2.35}, "bonded_neighbours_Å": {"Si41": "Si49 2.35, Si50 2.35, Si37 2.36, Si34 2.37", "Si49": "F73 1.60, Si41 2.35, Si52 2.42, Ge48 2.39"}, "hirshfeld_charges_e": {"Si41": -0.01, "Si49": 0.2}, "gap_eV": {"r²SCAN+rVV10": 1.43, "HSE06-D3(BJ)": 1.88}, "band_edges_from_the_vacuum_eV": {"r²SCAN+rVV10": {"highest_filled": -6.74, "lowest_empty": -5.31}, "HSE06-D3(BJ)": {"highest_filled": -7.1, "lowest_empty": -5.21}}, "dipole_e_Å": -1.01}, {"state": "the arriving gas", "is": "a molecule of HF", "lengths_Å": {"F81–H82": 0.92}, "stiff_vibrations_per_cm": [4055], "bonded_neighbours_Å": {"F81": "H82 0.92", "H82": "F81 0.92"}, "hirshfeld_charges_e": {"F81": -0.22, "H82": 0.22}, "homo_lumo_gap_eV": {"r²SCAN+rVV10": 9.72, "HSE06-D3(BJ)": 10.73}}, {"state": "the path's start", "is": "a minimum", "energy_eV": -0.43, "lengths_Å": {"Si49–F81": 3.47, "Si41–H82": 3.26, "F81–H82": 0.93, "Si49–Si41": 2.35}, "stiff_vibrations_per_cm": [3823], "bonded_neighbours_Å": {"Si41": "Si50 2.34, Si49 2.35, Si37 2.35, Si34 2.37", "Si49": "F73 1.60, Si41 2.35, Si52 2.41, Ge48 2.39", "F81": "H82 0.93", "H82": "F81 0.93"}, "hirshfeld_charges_e": {"Si41": -0.01, "Si49": 0.2, "F81": -0.17, "H82": 0.18}, "gap_eV": {"r²SCAN+rVV10": 1.43, "HSE06-D3(BJ)": 1.89}, "dipole_e_Å": -0.87}, {"state": "the saddle", "is": "a saddle", "energy_eV": 1.12, "lengths_Å": {"Si49–F81": 1.89, "Si41–H82": 1.97, "F81–H82": 1.05, "Si49–Si41": 2.76}, "angles_deg": {"H82–F81–Si49": 85, "Si41–Si49–F81": 76, "F81–H82–Si41": 151, "Si49–Si41–H82": 49}, "imaginary_wavenumber_per_cm": 456, "stiff_vibrations_per_cm": [1959], "bonded_neighbours_Å": {"Si41": "Si37 2.35, Si50 2.35, Si34 2.37, Si49 2.76", "Si49": "F73 1.63, F81 1.89, Ge48 2.39, Si52 2.40, Si41 2.76", "F81": "H82 1.05, Si49 1.89", "H82": "F81 1.05"}, "hirshfeld_charges_e": {"Si41": -0.05, "Si49": 0.25, "F81": -0.06, "H82": 0.1}, "gap_eV": {"r²SCAN+rVV10": 1.33, "HSE06-D3(BJ)": 1.76}, "dipole_e_Å": -0.96}, {"state": "the path's end", "is": "a minimum", "energy_eV": -0.85, "lengths_Å": {"Si49–F81": 1.59, "Si41–H82": 1.48, "F81–H82": 2.28, "Si49–Si41": 3.57}, "stiff_vibrations_per_cm": [2186], "bonded_neighbours_Å": {"Si41": "H82 1.48, Si34 2.34, Si37 2.34, Si50 2.34", "Si49": "F81 1.59, F73 1.61, Si52 2.39, Ge48 2.45", "F81": "Si49 1.59", "H82": "Si41 1.48"}, "hirshfeld_charges_e": {"Si41": 0.05, "Si49": 0.35, "F81": -0.17, "H82": -0.08}, "gap_eV": {"r²SCAN+rVV10": 1.54, "HSE06-D3(BJ)": 1.99}, "dipole_e_Å": -1.03}]}, "structures": {"about": "Positions in Å of the reacting groups and the atoms that hold them, with the vacuum along +z. The minima and saddles are r²SCAN+rVV10's. The slab is periodic in its plane, so two bonded atoms may be printed a cell apart.", "the path's start": "Si34 2.71 8.15 12.47; Si37 5.44 5.43 12.25; Si41 4.14 6.73 13.71; Ge48 1.40 4.04 13.77; Si49 3.27 4.94 14.96; Si50 5.94 7.65 14.90; Si52 4.96 3.21 14.92; F73 2.94 5.30 16.49; F81 2.84 8.21 16.04; H82 3.61 8.23 16.56", "the saddle": "Si34 2.74 8.14 12.46; Si37 5.41 5.41 12.29; Si41 4.10 6.70 13.76; Ge48 1.38 4.03 13.76; Si49 3.17 4.57 15.26; Si50 5.94 7.66 14.87; Si52 5.07 3.15 14.94; F73 2.64 3.71 16.53; F81 3.09 6.04 16.43; H82 3.48 6.60 15.63", "the path's end": "Si34 2.72 8.22 12.38; Si37 5.43 5.44 12.23; Si41 4.17 6.86 13.60; Ge48 1.40 3.97 13.91; Si49 3.08 4.17 15.68; Si50 5.92 7.66 14.93; Si52 5.08 3.04 15.00; F73 2.57 3.06 16.73; F81 3.18 5.48 16.58; H82 3.24 5.97 14.35"}, "run_times": ["search for the step's paths with the learned potential PET-MAD and D3(BJ) (82 atoms): 572 s on 16 vCPUs (AMD EPYC).", "starts for a second search with the learned potential PET-MAD and D3(BJ) (82 atoms): 317 s on 8 vCPUs (AMD EPYC).", "searches for saddles and their ends with a learned potential, and not DFT (82 atoms): 79 s on one shared H100.", "single points on a second search's paths with the learned potential PET-MAD and D3(BJ) (82 atoms): 47 s on 4 vCPUs (AMD EPYC).", "search for the lowest product with the learned potential PET-MAD and D3(BJ) (82 atoms): 173 s on 16 vCPUs (AMD EPYC).", "first guesses at the step's saddles with the learned potential PET-MAD and D3(BJ) (82 atoms): 362 s on 16 vCPUs (AMD EPYC).", "relaxations with a learned potential, and not DFT (82 atoms): 31 s on one shared H100.", "checks of the proposed structures with the learned potential PET-MAD and D3(BJ) (82 atoms): 32 s on 8 vCPUs (AMD EPYC).", "single points of a molecule or a capped cluster in HSE06-D3(BJ), ωB97M-V, r²SCAN+rVV10, in a triple-zeta basis, in PySCF, 4 runs (25 to 27 atoms): 261 to 344 s each on 16 vCPUs (AMD EPYC, Intel Xeon).", "single points of a molecule or a capped cluster in HSE06-D3(BJ), ωB97M-V, r²SCAN+rVV10, in a triple-zeta basis, in PySCF (2 atoms): 10 s on 8 vCPUs (AMD EPYC)."]}